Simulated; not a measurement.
{"formula": "Y2Au2Pb", "space_group": "P4_2/mnm", "property": "pair of antisites", "of": {"defect": "Au and Pb on each other's sites", "charge": 0}, "method": {"name": "r²SCAN supercell, relaxed in a fixed cell", "program": "dft", "known_error": "It wasn't checked against measurement; in our tests larger cells changed it by up to 0.52 eV, and may change it by more where the two atoms aren't neighbours or leave their sites."}, "notes": ["Two nearby atoms of unlike elements, from among Au, Pb and Y, were exchanged in a supercell of 60 atoms that repeats every 11.0 Å, and all atoms were relaxed in the fixed cell.", "An element's sites are numbered in the order in which the structure lists them.", "The values leave out spin–orbit coupling."], "structure": {"cell": {"a": 7.992, "c": 7.488}, "sites": [["Y", "4f", 0.1573, 0.1573, 0], ["Y", "4g", 0.3178, 0.6822, 0], ["Au", "8j", 0.3742, 0.3742, 0.2219], ["Pb", "4d", 0, 0.5, 0.25]], "relaxed_in": "r²SCAN", "starting_structure": "a calculated one from the Materials Cloud three-dimensional crystals database, as copied in the data set Massive Atomic Diversity"}, "values": {"energy_to_exchange_two_nearby_atoms_eV": 1.13}, "ground_state": {"method": "r²SCAN", "program": "dft", "energy_above_hull_meV_per_atom": 3, "magnetic_order": "none"}, "notes_on_the_results": {"notes": ["The cheapest pair that stays exchanged is Au–Pb (3.16 Å), whose exchange takes 1.13 eV.", "The mean distance to the atoms that were nearest to each site goes from 3.04 to 3.15 Å with Pb on Au's site (6 Y, 2 Au and 1 Pb, which end at 2.93 to 3.39 Å) and from 3.32 to 3.27 Å with Au on Pb's site (4 Y, 1 Pb and 3 Au, which end at 2.93 to 3.76 Å). Those atoms are each site's nearest before the swap, and needn't be so afterwards.", "A learned potential (PET-OMat) gave DFT its first guesses, and found no other low minimum by pushing the atoms around this pair, leaving aside any in which it goes back. Also relaxed: Pb–Y1 (3.55 Å), 0.36 eV higher; Pb–Y2 (3.47 Å), 0.48 eV higher; Au–Y2 (6.06 Å), 3.88 eV higher; Au–Y2 (5.43 Å), 4.05 eV higher; Au–Y2 (5.82 Å), 4.17 eV higher; Au–Y2 (5.79 Å), 4.27 eV higher. Part of that comparison is only on the relaxation's coarser k-points. Au–Y2 (3.00 Å) and Au–Y1 (3.09 Å) don't count, since on relaxing one of the two atoms goes back to its own site. A further pair was relaxed only with that potential, which puts Au–Y1 (2.96 Å) higher, though it can misrank them."]}, "run_times": {"this_property": ["The learned potential PET-OMat, relaxations of a supercell with an antisite pair, 2 runs (60 atoms): 36 s (6 defect positions) and 39 s (4 defect positions) on 16 vCPUs (Intel Xeon).", "r²SCAN relaxation in a fixed cell, 12 runs (60 atoms, 16 k-points): from 76 s (4 steps) to 5.3 min (17 steps) on 16 vCPUs, summing to 28 min.", "r²SCAN single point, 5 runs: from 21 s (20 atoms, 288 k-points) to 4.1 min (60 atoms, 96 k-points) on 16 vCPUs (AMD EPYC), summing to 13 min.", "r²SCAN single point (20 atoms, 48 k-points): 29 s on 4 vCPUs (AMD EPYC).", "Together these used 11 vCPU-hours.", "Its runs, timed or not, include those on the perfect crystal."]}}